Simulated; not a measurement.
{"series": "Core levels of the products of the adsorption of the compounds MF4 on bare Mo(110)", "what_changes": "the central atom M", "about": "These values are gathered from the members' own records, and the series may have further members that aren't given here. A pair of members is compared in the methods that have both. The methods disagree on it if two put it in opposite orders, each by more than any stated margin, and it's otherwise too close to tell if one is within that margin. Signs are counted likewise. A percentage is null where the mean size is within the margin. Agreement between methods doesn't show that they're right.", "quantities": [{"quantity": "shift of the named atom's line from the free molecule's, in eV", "methods_and_checks": ["Plane-wave PAW DFT in VASP 6.6.1, as the difference of total energies with and without a core hole, corrected on a surface for the hole's periodic images. Each functional takes the same structure, which r²SCAN+rVV10 in our DFT code relaxed, mostly from a learned potential's proposal. Each element's binding energies are tied to one measured line, so the functionals' agreement on their size shows little, and it's their changes between members that test them. The runs have a frozen core, and on our test molecules r²SCAN's 2p shifts of Al, Si, P and S were on average 6 to 7% larger than all-electron PySCF's, by up to 0.6 eV, and some metals' were off by as large a share or more. A small shift whose initial- and final-state parts nearly cancel can be off by a larger one. A member with unlike atoms of an element gives the sort that its note names. Unless the quantity names an element, that atom can be of another element from one member to the next, as the one that binds comes first. Outside metals each face has its own zero, its vacuum level, so a change of binding energy between faces includes that of their potentials, and spectra wouldn't show it as it stands. Members can differ in their site and coverage, and their own records have the known errors."], "members": [{"member": "SiF4", "note": "2p3/2 of Si in F3Si, bonded to 3 F, and to Mo of the surface; counted from free SiF4's Si bonded to 4 F; its sort is unchecked against measurements", "r²SCAN": -5.42, "RPBE": -5.36, "PBEsol": -5.13}, {"member": "SF4", "note": "2p3/2 of S, bonded to 4 Mo of the surface; counted from free SF4's S bonded to 4 F; its sort is unchecked against measurements", "r²SCAN": -11.2, "RPBE": -10.87, "PBEsol": -10.53}], "agreement": {"margin": 0.1, "all methods": {"on_each_member's_sign": {"agree": 2, "disagree": 0}, "on_each_pair's_order": {"agree": 1, "disagree": 0}}, "RPBE against r²SCAN": {"on_each_member's_sign": {"agree": 2, "disagree": 0}, "on_each_pair's_order": {"agree": 1, "disagree": 0}, "mean_difference": 0.195, "mean_absolute_difference_as_percent_of_the_mean_size": 2.3, "mean_absolute_difference_in_changes_between_members_as_percent_of_their_mean_size": 4.7}, "PBEsol against r²SCAN": {"on_each_member's_sign": {"agree": 2, "disagree": 0}, "on_each_pair's_order": {"agree": 1, "disagree": 0}, "mean_difference": 0.48, "mean_absolute_difference_as_percent_of_the_mean_size": 5.8, "mean_absolute_difference_in_changes_between_members_as_percent_of_their_mean_size": 6.6}}}, {"quantity": "F 1s binding energy from the Fermi level, in eV", "methods_and_checks": ["Plane-wave PAW DFT in VASP 6.6.1, as the difference of total energies with and without a core hole, corrected on a surface for the hole's periodic images. Each functional takes the same structure, which r²SCAN+rVV10 in our DFT code relaxed, mostly from a learned potential's proposal. Each element's binding energies are tied to one measured line, so the functionals' agreement on their size shows little, and it's their changes between members that test them. The runs have a frozen core, and on our test molecules r²SCAN's 2p shifts of Al, Si, P and S were on average 6 to 7% larger than all-electron PySCF's, by up to 0.6 eV, and some metals' were off by as large a share or more. A small shift whose initial- and final-state parts nearly cancel can be off by a larger one. A member with unlike atoms of an element gives the sort that its note names. Unless the quantity names an element, that atom can be of another element from one member to the next, as the one that binds comes first. Outside metals each face has its own zero, its vacuum level, so a change of binding energy between faces includes that of their potentials, and spectra wouldn't show it as it stands. Members can differ in their site and coverage, and their own records have the known errors."], "members": [{"member": "SiF4", "note": "1s of F, bonded to 3 Mo of the surface; its sort is unchecked against measurements", "r²SCAN": 684.65, "RPBE": 684.6, "PBEsol": 684.73}, {"member": "SF4", "note": "1s of F, bonded to 3 Mo of the surface; its sort is unchecked against measurements", "r²SCAN": 684.71, "RPBE": 684.64, "PBEsol": 684.77}], "agreement": {"margin": 0.1, "all methods": {"on_each_member's_sign": {"agree": 2, "disagree": 0}, "on_each_pair's_order": {"agree": 0, "disagree": 0, "too_close_to_tell": 1}}, "RPBE against r²SCAN": {"on_each_member's_sign": {"agree": 2, "disagree": 0}, "on_each_pair's_order": {"agree": 0, "disagree": 0, "too_close_to_tell": 1}, "mean_difference": -0.06, "mean_absolute_difference_as_percent_of_the_mean_size": 0.0, "mean_absolute_difference_in_changes_between_members_as_percent_of_their_mean_size": null}, "PBEsol against r²SCAN": {"on_each_member's_sign": {"agree": 2, "disagree": 0}, "on_each_pair's_order": {"agree": 0, "disagree": 0, "too_close_to_tell": 1}, "mean_difference": 0.07, "mean_absolute_difference_as_percent_of_the_mean_size": 0.0, "mean_absolute_difference_in_changes_between_members_as_percent_of_their_mean_size": null}}}, {"quantity": "shift from the substrate's own line, of a surface atom that the species has changed, in eV", "methods_and_checks": ["Plane-wave PAW DFT in VASP 6.6.1, as the difference of total energies with and without a core hole, corrected on a surface for the hole's periodic images. Each functional takes the same structure, which r²SCAN+rVV10 in our DFT code relaxed, mostly from a learned potential's proposal. Each element's binding energies are tied to one measured line, so the functionals' agreement on their size shows little, and it's their changes between members that test them. The runs have a frozen core, and on our test molecules r²SCAN's 2p shifts of Al, Si, P and S were on average 6 to 7% larger than all-electron PySCF's, by up to 0.6 eV, and some metals' were off by as large a share or more. A small shift whose initial- and final-state parts nearly cancel can be off by a larger one. A member with unlike atoms of an element gives the sort that its note names. Unless the quantity names an element, that atom can be of another element from one member to the next, as the one that binds comes first. Outside metals each face has its own zero, its vacuum level, so a change of binding energy between faces includes that of their potentials, and spectra wouldn't show it as it stands. Members can differ in their site and coverage, and their own records have the known errors."], "members": [{"member": "SiF4", "note": "3d5/2 of surface Mo bonded to 10 Mo, and to F of the species; its sort is unchecked against measurements", "r²SCAN": -0.05, "RPBE": -0.08, "PBEsol": -0.07}, {"member": "SF4", "note": "3d5/2 of surface Mo bonded to 10 Mo, and to 2 F of the species; its sort is unchecked against measurements", "r²SCAN": 0.03, "RPBE": 0.0, "PBEsol": 0.02}], "agreement": {"margin": 0.1, "all methods": {"on_each_member's_sign": {"agree": 0, "disagree": 0, "too_close_to_tell": 2}, "on_each_pair's_order": {"agree": 0, "disagree": 0, "too_close_to_tell": 1}}, "RPBE against r²SCAN": {"on_each_member's_sign": {"agree": 0, "disagree": 0, "too_close_to_tell": 2}, "on_each_pair's_order": {"agree": 0, "disagree": 0, "too_close_to_tell": 1}, "mean_difference": -0.03, "mean_absolute_difference_as_percent_of_the_mean_size": null, "mean_absolute_difference_in_changes_between_members_as_percent_of_their_mean_size": null}, "PBEsol against r²SCAN": {"on_each_member's_sign": {"agree": 0, "disagree": 0, "too_close_to_tell": 2}, "on_each_pair's_order": {"agree": 0, "disagree": 0, "too_close_to_tell": 1}, "mean_difference": -0.015, "mean_absolute_difference_as_percent_of_the_mean_size": null, "mean_absolute_difference_in_changes_between_members_as_percent_of_their_mean_size": null}}}]}